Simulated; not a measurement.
{"formula": "Mg2InNbO6", "space_group": "R3", "property": "electronic permittivity and Born charges", "method": {"name": "HSE06 perturbation theory, with the ions held, on the structure from r²SCAN", "program": "dft", "known_error": "In our tests of HSE06 on 19 crystals without moments, the electronic permittivity was typically 2% from the measured one, and at worst 35% too low."}, "notes": ["The indices and the reflectance, at normal incidence, hold well below the gap and above the vibrations, and the polarisability is by Clausius and Mossotti's relation. A single permittivity is a mean over directions, and the single index and the reflectance follow from the mean electronic permittivity. The principal indices are listed lowest first, and the birefringence is their spread.", "Tensors have x along a and y in the plane of a and b, and a Born tensor is that of the atom at its site's listed position, with a row for each direction of the field. An element's sites are numbered in the structure's order.", "The structure's stability wasn't tested in HSE06.", "The remaining notes are on the crystal's structure and ground state.", "In a wide-gap oxide of Ti, V, Nb, Ta, Mo or W, the gap in r²SCAN is typically 0 to 15% below the measured edge of absorption, by our tests."], "values": {"electronic_permittivity": 3.97, "refractive_index": 1.99, "principal_refractive_indices": [1.971, 2.003, 2.003], "birefringence": 0.032, "reflectance_below_the_gap": 0.11, "electronic_polarisability_Å3_per_formula_unit": 13.3, "electronic_permittivity_tensor": [[4.01, 0, 0], [0, 4.01, 0], [0, 0, 3.88]], "born_charges_e": [{"site": "Mg1", "mean": 2.17, "tensor": [[2.06, 0.33, 0], [-0.33, 2.06, 0], [0, 0, 2.41]]}, {"site": "Mg2", "mean": 2.04, "tensor": [[2.27, -0.16, 0], [0.16, 2.27, 0], [0, 0, 1.59]]}, {"site": "In", "mean": 3.74, "tensor": [[3.68, -0.62, 0], [0.62, 3.68, 0], [0, 0, 3.86]]}, {"site": "Nb", "mean": 6.17, "tensor": [[6.33, 0.67, 0], [-0.67, 6.33, 0], [0, 0, 5.85]]}, {"site": "O1", "mean": -2.3, "tensor": [[-1.94, 0.28, 0.14], [0.4, -2.59, -0.92], [0.1, -0.81, -2.36]]}, {"site": "O2", "mean": -2.41, "tensor": [[-1.84, 0.52, 0.4], [0.54, -3.19, -0.94], [0.51, -1.1, -2.2]]}]}, "structure": {"cell": {"a": 5.243, "c": 14.12}, "sites": [["Mg", "3a", 0, 0, 0], ["Mg", "3a", 0, 0, 0.4976], ["In", "3a", 0, 0, 0.7128], ["Nb", "3a", 0, 0, 0.207], ["O", "9b", 0.01, 0.7148, 0.1064], ["O", "9b", 0.0275, 0.3426, 0.2678]], "relaxed_in": "r²SCAN", "starting_structure": "a calculated one from the Alexandria database"}, "ground_state": {"method": "r²SCAN", "program": "dft", "energy_above_hull_meV_per_atom": 26, "magnetic_order": "none"}, "run_times": {"this_property": ["HSE06 single point (10 atoms, 25 k-points): 8 s on 16 vCPUs (AMD EPYC).", "HSE06 DFPT permittivity and Born charges with their ground state (10 atoms, 25 k-points, further k-points of its own for the field's response): 27 s on 16 vCPUs (AMD EPYC).", "Together these used 9.3 vCPU-minutes."]}}